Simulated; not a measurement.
{"material": "amorphous Ti₅₂Si₃₀La₁₈ oxide", "nominal_atomic_percent": {"La": 6.19, "O": 65.64, "Si": 10.31, "Ti": 17.87}, "how_its_cells_were_made": "The learned potential PET-MAD-S 1.6 cooled 6 melts of about 98 atoms (starting temperature 3700 to 4000 K) at 81 to 89 K/ps, with its pressure corrected to DFT's, to 45% of their starting temperature, and then to 300 K in a few ps. VASP, in r²SCAN+rVV10 without spin, then relaxed each glass's atoms and volume at 0 K. Springs kept the hot anions from pairing. So fast a quench leaves more disorder than a real glass has, and the composition may really crystallise or unmix.", "cell": "Number 4 of 6. One cell's values scatter about the glass's.", "atoms_in_the_cell": {"La": 6, "O": 63, "Si": 10, "Ti": 17}, "structure": {"method": "A learned potential's quench, last relaxed in r²SCAN+rVV10 by our DFT code.", "cubic_cell_side_angstrom": 10.619, "positions_angstrom": {"La": [[0.12, 1.05, 6.35], [5.66, 9.66, 1.75], [0.76, 5.64, 6.29], [2.04, 6.62, 1.57], [4.5, 6.54, 7.38], [6.22, 5.52, 3.37]], "O": [[6.2, 7.1, 5.53], [3.12, 4.68, 6.99], [8.61, 5.79, 2.42], [10.6, 1.04, 1.7], [4.32, 5.3, 1.82], [4.24, 6.51, 9.91], [4.71, 5.05, 5.03], [1.96, 4.33, 4.84], [6.76, 7.41, 1.73], [4.79, 2.84, 0.35], [5.01, 2.07, 8.19], [1.16, 1.71, 4.48], [6.55, 9.36, 4.03], [6.45, 5.18, 0.07], [0.06, 8.11, 6.0], [0.61, 7.66, 9.33], [2.57, 4.65, 10.61], [10.2, 10.27, 4.15], [6.65, 0.29, 7.88], [5.81, 8.5, 10.15], [0.75, 4.93, 8.69], [1.77, 0.5, 10.31], [2.57, 2.89, 8.69], [6.02, 1.49, 5.22], [5.07, 9.53, 6.21], [4.42, 0.71, 2.63], [7.67, 3.55, 4.59], [0.24, 4.1, 2.82], [0.59, 2.88, 10.44], [6.84, 6.47, 8.45], [9.09, 0.86, 10.22], [3.56, 8.4, 0.98], [8.69, 7.31, 10.6], [9.99, 3.62, 5.93], [2.28, 2.27, 1.72], [3.92, 2.67, 6.23], [1.95, 9.38, 4.57], [1.77, 7.02, 3.88], [8.81, 4.64, 9.55], [7.25, 2.69, 9.29], [8.84, 8.15, 3.94], [7.53, 4.48, 7.04], [4.97, 4.4, 8.62], [1.21, 9.94, 7.84], [9.93, 2.26, 8.11], [0.05, 8.0, 2.22], [7.59, 8.57, 6.87], [7.85, 1.19, 3.3], [8.76, 2.93, 1.14], [5.96, 3.02, 2.91], [6.76, 0.83, 0.66], [8.39, 0.19, 5.83], [3.45, 8.64, 8.84], [2.73, 7.35, 6.23], [8.72, 5.84, 5.4], [9.44, 6.78, 7.82], [0.09, 5.62, 0.61], [4.42, 0.21, 10.01], [8.38, 9.7, 2.0], [3.37, 0.46, 7.35], [9.29, 9.93, 8.07], [4.3, 8.09, 4.12], [3.53, 3.1, 3.75]], "Si": [[8.54, 4.24, 5.77], [6.83, 2.24, 4.04], [1.61, 3.87, 9.57], [7.9, 10.11, 7.24], [2.77, 8.0, 4.76], [1.17, 1.54, 0.74], [3.91, 3.32, 7.8], [4.21, 8.11, 10.16], [5.6, 8.57, 5.06], [3.53, 3.98, 5.26]], "Ti": [[8.37, 10.05, 4.03], [10.1, 6.24, 9.56], [8.73, 0.97, 1.33], [2.81, 10.42, 8.88], [7.84, 6.79, 6.84], [8.86, 7.77, 2.12], [5.7, 1.45, 9.93], [9.16, 2.59, 9.6], [7.06, 4.46, 8.9], [10.61, 8.65, 7.84], [6.91, 7.01, 10.52], [0.28, 8.6, 4.14], [9.6, 4.5, 1.64], [1.59, 2.99, 3.48], [4.51, 4.75, 0.14], [5.12, 0.81, 6.72], [4.28, 2.34, 2.22]]}}, "density": {"method": "The volume that VASP's r²SCAN+rVV10 gave after the learned potential's quench.", "known_error": "It was 4% from the measured density (root mean square) in 45 oxide glasses and dense films.", "g_per_cm3": 4.07}, "thermal_conductivity": {"method": "Calculated by the harmonic theory of Allen and Feldman, in r²SCAN+rVV10 without spin, by our plane-wave PAW DFT code. That relaxed the cell's atoms again at its volume, to 0.003 eV/Å, and found its force constants by perturbation theory, at 500 eV and Γ. They were interpolated to 4×4×4 wavevectors, with the long-ranged forces of the Born charges. A mode's diffusivity sums its couplings to the others by the heat flux, and we gave that sum's delta function a Gaussian's standard deviation of 1.3 meV, which is four spacings of the lower half of the modes. The modes have Bose–Einstein statistics, and the structure is frozen at every temperature. Anharmonicity, the long free paths of sound waves, any electrons' heat and a film's interfaces are left out.", "known_error": "It usually reads low, and it failed its check on films. For about 55 bulk oxide glasses at room temperature, it gave a median 0.8 of the measured value, and 0.65 to 1.1 for eight in ten. About a quarter of those were measured as diffusivities, which we multiplied by our own heat capacities. For 19 oxide and nitride films the median was 0.8 too, but that range was 0.5 to 1.6, and it predicted the changes between one laboratory's films no better than assuming none. In–Zn and In–Ga–Zn oxides read 0.45 to 0.75, and no oxide of Hf or Zr could be checked. Other temperatures are nearly unchecked, and the cold values can be much lower still, as Si₃N₄'s was at 100 K.", "at_300_k_w_per_m_k": 0.906, "along_x_y_and_z_at_300_k_w_per_m_k": [0.953, 0.88, 0.885], "by_temperature_w_per_m_k": {"100 K": 0.422, "150 K": 0.606, "200 K": 0.739, "250 K": 0.835, "300 K": 0.906, "400 K": 0.998, "500 K": 1.05, "600 K": 1.09}}, "dielectric_response": {"method": "Perturbation theory in r²SCAN+rVV10 by our DFT code, on a shifted 2×2×2 mesh, with the ions' part from the harmonic modes at Γ. One soft mode can dominate that part in a cell.", "known_error": "These weren't themselves checked against measurements. In 356 oxide cells both constants were a median 2% above those of a method in VASP, whose static constant erred by about 25% against measured oxides. That one was 1.6 to 1.8 times too high for five of nine films with much La or Zr, and only 0.4 to 0.6 of the four highest measured constants, those of Nb₂O₅, SrTa₂O₆, LaLuO₃ and a bismuth borate.", "electronic_dielectric_constant": 4.13, "static_dielectric_constant": 19.1, "mean_born_charges_e": {"La": 4.39, "O": -2.29, "Si": 3.67, "Ti": 4.79}}, "run_times": ["r²SCAN+rVV10 relaxation, perturbation theory with a field and Allen–Feldman sums in our DFT code (96 atoms): 433 s on 16 vCPUs (AMD EPYC)."]}